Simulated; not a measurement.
{"formula": "Tl2PbGeBr6", "space_group": "P2_1/c", "property": "electric field gradients and quadrupole couplings", "method": {"name": "r²SCAN+rVV10", "program": "dft", "known_error": "In our tests on 74 crystals, 83 quadrupole couplings of various elements lay typically 10% from the measured ones, and within 25% four times in five, though small ones can be far off."}, "notes": ["The gradients are for atoms at rest. Vzz is the tensor's principal value of largest size. A coupling is the size of eQVzz/h, for the isotope's tabulated quadrupole moment Q (Stone, IAEA, INDC(NDS)-0833, 2021). A site's number counts its element's sites in the structure's order.", "Spin–orbit coupling is left out, which can move the gradients at and beside Tl and Pb. In our tests it moved some heavy elements' by next to nothing, and Bi's in Bi₂Se₃ by over half.", "We haven't compared a gradient at Tl and Pb with measurement, so the known error doesn't cover it.", "The remaining notes are on the crystal's structure and ground state.", "Without spin–orbit coupling, the gap in r²SCAN+rVV10 of a compound of Pb, Bi or Po can be far wider than the real one, as it is in PbTe and Bi₂Te₃.", "With spin–orbit coupling a gap in r²SCAN+rVV10 is usually too narrow, so it needn't be nearer the real one than the gap without."], "values": {"sites": {"Tl": {"Vzz_1e21_V_per_m2": -4.18, "asymmetry": 0.29}, "Pb": {"Vzz_1e21_V_per_m2": 2.8, "asymmetry": 0.57}, "Ge": {"Vzz_1e21_V_per_m2": 0.37, "asymmetry": 0.76, "isotope": "73Ge", "quadrupole_coupling_size_MHz": 1.73, "highest_NQR_line_MHz": 0.275}, "Br1": {"Vzz_1e21_V_per_m2": 18.8, "asymmetry": 0.48, "Vzz_axis": "at 13° to its shortest bond (to Ge)", "isotope": "79Br", "quadrupole_coupling_size_MHz": 140, "highest_NQR_line_MHz": 72.7}, "Br2": {"Vzz_1e21_V_per_m2": 19.1, "asymmetry": 0.2, "Vzz_axis": "at 21° to its shortest bond (to Ge)", "isotope": "79Br", "quadrupole_coupling_size_MHz": 143, "highest_NQR_line_MHz": 71.9}, "Br3": {"Vzz_1e21_V_per_m2": 19.9, "asymmetry": 0.1, "Vzz_axis": "towards a neighbouring Ge", "isotope": "79Br", "quadrupole_coupling_size_MHz": 149, "highest_NQR_line_MHz": 74.5}}}, "structure": {"cell": {"a": 7.219, "b": 8.191, "c": 13.165, "beta": 123.28}, "sites": [["Tl", "4e", 0.2986, 0.0978, 0.7525], ["Pb", "2a", 0, 0, 0], ["Ge", "2d", 0.5, 0, 0.5], ["Br", "4e", 0.1438, 0.0252, 0.26], ["Br", "4e", 0.2275, 0.6746, 0.051], ["Br", "4e", 0.3953, 0.197, 0.0535]], "relaxed_in": "r²SCAN+rVV10", "starting_structure": "a calculated one from the Alexandria database"}, "ground_state": {"method": "r²SCAN+rVV10", "program": "dft", "energy_above_hull_meV_per_atom": 31, "magnetic_order": "none"}, "notes_on_the_results": {"notes": ["By Löwdin's projections, Br1's p orbital along the axis of Vzz holds 1.65 electrons, and the two across it 1.84 each on average; Br2's p orbital along the axis of Vzz holds 1.65 electrons, and the two across it 1.84 each on average; Br3's p orbital along the axis of Vzz holds 1.64 electrons, and the two across it 1.85 each on average. These counts move charge from anions to cations, so they compare only between sites with like neighbours, and to about 0.03 electron. In our tests such counts followed large changes of a gradient, but not always those of about 10%."]}, "run_times": {"this_property": ["r²SCAN+rVV10 single point with electric field gradients (20 atoms, 60 k-points): 8 s on 16 vCPUs (AMD EPYC).", "r²SCAN+rVV10 single point (20 atoms, 60 k-points): 32 s on 16 vCPUs (Intel Xeon).", "Together these used 11 vCPU-minutes."]}}